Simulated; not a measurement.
{"title": "A matched pair for the selective deposition of Mo: MoCl₅, with BuCHCH₂ as the inhibitor, on W(110) and on Si₃N₄", "precursor": "MoCl₅ [molybdenum pentachloride]", "inhibitor": "BuCHCH₂ [1-hexene]", "series": ["Selective deposition: MoCl₅ [molybdenum pentachloride], after each inhibitor, on two surfaces. The first is bare W(110), and the second is amorphous Si₃N₄ with 4.3 NH₂ and 4.3 NH per nm²"], "method": "Plane-wave PAW DFT, on periodic slabs. Learned potentials quenched any glass and proposed the poses and paths, and r²SCAN+rVV10 refined the lowest, so it gives the structures, bond lengths and charges. The other functionals' energies are single points on those structures, with hybrids only where the slab has a gap. A lower pose or path may exist, and only a few sorts of first reaction were searched. On a layer those were up to three sorts at what is left of the surface, and one attack on the inhibitor.", "known_errors": "Such calculations failed our test of whether they predict a measured selectivity. A kinetic rule, which we fixed beforehand, turned their energies into a call of growth on one surface, on the other, or with no selectivity. It was right for 22 of 50 published cases (44%), where always saying “no selectivity” is right for 25. Of the 25 selective cases it got 6 and had 3 backwards, and it called 9 of the other 25 selective. Where all the functionals agreed it was right for 19 of 38. On 24 further cases it got 11, as does that same guess. This tests the slabs, the energies and that rule together, and says nothing of any one energy's accuracy. The simpler comparisons of rates that are given here weren't tested themselves, and neither they nor the methods' agreement should be read as a forecast of whether or where a film grows. Each surface is one small, ideal patch, which is taken to stay as it is. A rate is that of the most reactive site that was found, however scarce, so a face with few such sites can seem as reactive as one with many. Steps, grain boundaries, dirt, later reactions, the precursor's decomposition in the gas and the growth of nuclei are left out, so a ratio of first steps' rates isn't a film's selectivity. This method's transition states missed our check against measurements: r²SCAN+rVV10 put 18 of 19, mostly of small molecules on silicon and metals, lower against the gas than experiments do, and was off by 0.38 eV on average (76% of their mean size, or 3.7 decades in a rate at 250 °C), and rev-vdW-DF2 by 0.30 eV (59%). A second check judged r²SCAN+rVV10's mean errors by pass marks that we fixed beforehand. Its measurements are mostly of small molecules, and its desorptions mostly of weakly bound ones, near 200 K. The 55 free-energy barriers to desorption from metals were 22% off, mostly too high, which passes, but is no better than guessing one value for all (rev-vdW-DF2 was 30% off, mostly too low, and misses). Without Au and Ag r²SCAN+rVV10's error is 32%, which would miss. The 31 on bare oxides and graphite were 18% off, which passes (rev-vdW-DF2 was 29% off, and misses). The 20 prefactors of desorption were 1.5 decades off, mostly too high, which only just passes, but is no better than guessing one value for all. The 16 free-energy barriers to a first reaction on metals were 26% off, mostly too low, which misses (rev-vdW-DF2 was 26% off, mostly too low, and misses). The 14 free-energy barriers to a layer's decomposition on metals were 51% off, mostly too high, which misses, and is no better than guessing one value for all (rev-vdW-DF2 was 50% off, and misses). The worst was four times too high, in a perfect layer that left its fragments no free site, and 3 more layers gave no value. The 10 chances that a precursor reacts at a collision were 4.2 decades off, too high in 8, which misses, and is no better than guessing one value for all (rev-vdW-DF2 was 4.0 decades off, too high in 8, and misses). About half of those references are our estimates from the dose that saturates a face, whereas the calculation is for its best site. The 12 chances that H₂ or CH₄ reacts at a collision with a metal were 1.6 decades off, too high in 12, which passes (rev-vdW-DF2 was 1.0 decades off, too high in 10, and passes). The 43 full layers' densities were 27% off, which misses. On metals the outcome was right for 42 of 43 molecules that react on heating, and 18 of 27 that leave whole, which misses. Another 5 of its slowest cases hadn't ended. No rate was checked for a precursor of Mo, Ru or Hf, on a native oxide, or for any precursor on a layer. The Si₃N₄ slab isn't in its lowest form. The values here count from the slab as it was prepared, unless they say otherwise.", "definitions": "Energies are electronic ones, in eV, with no zero-point term. A binding energy, a top and a reaction energy count from the surface and the molecule apart, and are negative where they lie lower. A reaction's top is its highest saddle, or what stands in for one, and its products may lie higher still. Its barrier is that top above the whole molecule's bound state, as it's given. No barrier was searched between that state and the gas or a path's start, so the desorption barrier is taken as the binding's size. A reaction's values are those of the site where its path was followed, and its product may lie lower at another. A table of the fastest reaction's rates takes each method's own fastest at each temperature. But on a layer each reaction's way in from the gas was followed too, and gives the top where it's the harder step. A star marks what is bound to the surface, and ·H a molecule or ligand that has taken up a hydrogen.", "rates": {"about": "Rates are by transition-state theory, from each named method's energies on r²SCAN+rVV10's structures, with a value for each temperature. The spread is the range of the methods' logarithms. rev-vdW-DF2 and optB88-vdW are close kin, so their agreement shows little. Gases are ideal, with their translation, rigid rotation, symmetry number and spin. Calculated vibrations are r²SCAN+rVV10's harmonic ones, of the whole molecule and of the surface's light atoms that it engages. A small imaginary one counts as real, and any under 50 cm⁻¹ is raised to that. Vibrations from the clean face are r²SCAN+rVV10's harmonic ones for the same sort of state without the inhibitor, so they leave out any entropy that crowding takes. Estimated vibrations come from a rule of ours, which turns a gas's rigid motions into soft vibrations and is fitted to calculated ones, so their prefactors are only typical ones. On 919 calculated states, most of them outside that fit, it misses the free energy's thermal part by 12% on average (about 13-fold in a rate at 280 °C), and by far more with bulky ligands, so it's shifted to match a like calculated state where there is one. Every site is taken to cover 0.2 nm², to match the calculated one, to ignore its neighbours and to trap each molecule that strikes it while it's empty. Desorption follows from that by detailed balance. “At once” marks a constant over kT/h, about 10¹³ s⁻¹, where this theory fails and no spread is given. A reaction's rate is how fast an unreacted site is converted for good, if that were its only reaction. A product can fall back until its by-product leaves, or until a further step uses it up, which is assumed to take a second. Only the time that a site spends unreacted is counted, unless a reaction's note says otherwise, so a rate can exceed that step's. An H atom that splits off an arriving molecule on a metal is assumed not to return. The rate includes the wait for a molecule, so it can't exceed the collisions, and methods that all reach that limit may still differ on the barrier. Tunnelling, other conformers and a weakly bound molecule's free gliding are left out, so the spread isn't the whole error. These are single steps on an ideal face, and not rates of growth.", "celsius": [250, 400, 550], "pressures_Pa": {"inhibitor": 100}}, "surfaces": {"W(110)": {"is": "bare W(110)", "work_function_eV": {"r²SCAN+rVV10": 4.99}}, "Si₃N₄": {"is": "amorphous Si₃N₄ with 4.3 NH₂ and 4.3 NH per nm²", "note": "This is one patch of 1.2 nm² of one glass, whose sites differ from each other and from other patches'. Its top has tetrahedra that share an edge, which may be unusually reactive.", "slab's_band_edges_from_the_vacuum_eV": {"r²SCAN+rVV10": {"highest_filled": -4.53, "lowest_empty": -0.76}, "HSE06-D3(BJ)": {"highest_filled": -5.15, "lowest_empty": -0.75}}}}, "precursor_on_the_clean_surfaces": {"W(110)": {"cell": "1.13 nm², 64 atoms before the gas, 3×3 k-points and 510 eV", "doubts": ["Some of these results are doubtful; see the notes after them."], "whole_molecule": {"held_by": "4 bonds between its Mo and the face's W and 6 bonds between its Cl and the face's W", "shortest_distances_Å": {"its Mo to the face's W": 2.74, "its Cl to the face's W": 2.42}, "its_most_stretched_bond": "Mo–Cl, by 18%", "bader_charge_of_the_bound_molecule_e": -1.73, "binding_energy_eV": {"r²SCAN+rVV10": -6.79, "rev-vdW-DF2": -6.19, "optB88-vdW": -6.05, "spread": "0.74 eV (11%)"}, "vibrations": "calculated", "desorption": {"log10_prefactor_per_second_at_400_C": 18.0, "log10_rate_constant_per_second": {"r²SCAN+rVV10": [-46.1, -31.8, -22.7], "rev-vdW-DF2": [-40.3, -27.3, -19.1], "optB88-vdW": [-39.0, -26.3, -18.2], "spread": [7.1, 5.5, 4.5]}}}, "fastest_reaction_by_r²SCAN+rVV10_at_400_C": {"equation": "MoCl₅ → MoCl₄* + Cl*", "doubts": ["Some of these results are doubtful; see the notes after them."], "sort": "scission of its Mo–Cl bond", "lengths_at_its_top_Å": {"Mo–Cl, parting": 2.69}, "bader_charge_of_the_gas's_atoms_at_its_end_e": -1.92, "vibrations": "calculated", "log10_prefactor_per_second_at_400_C": 12.5, "notes_on_the_results": {"doubts": ["By r²SCAN+rVV10 at 400 °C its product mostly falls back, so its rate rests on the assumed further step, and would be higher if that is quicker, as when its parts move apart on the metal or one of them desorbs."]}}, "notes_on_the_results": {"doubts": ["The search for poses also met a reacted state (MoCl₅ → MoCl₃* + Cl* + Cl*) at about -7.4 eV in r²SCAN+rVV10, below the bound molecule and every product on the surface that is given. No path to it is given, so the molecule may be held more firmly than these values and rates suggest."]}}, "Si₃N₄": {"cell": "1.16 nm², 105 atoms before the gas, 1×1 k-points and 510 eV", "doubts": ["Some of these results are doubtful; see the notes after them."], "whole_molecule": {"held_by": "1 bond between its Mo and the face's N and 2 hydrogen bonds between its Cl and the face's H", "shortest_distances_Å": {"its Mo to the face's N": 1.88, "its Cl to the face's H": 2.08}, "its_most_stretched_bond": "Mo–Cl, by 10%", "bader_charge_of_the_bound_molecule_e": -0.68, "binding_energy_eV": {"r²SCAN+rVV10": -2.49, "rev-vdW-DF2": -2.27, "optB88-vdW": -2.47, "HSE06-D3(BJ)": -2.83, "spread": "0.56 eV (22%)"}, "vibrations": "calculated", "desorption": {"log10_prefactor_per_second_at_400_C": 18.3, "log10_rate_constant_per_second": {"r²SCAN+rVV10": [-4.3, 0.8, 3.9], "rev-vdW-DF2": [-2.2, 2.4, 5.2], "optB88-vdW": [-4.1, 0.9, 4.1], "HSE06-D3(BJ)": [-7.5, -1.8]}}}, "fastest_reaction_by_r²SCAN+rVV10_at_400_C": {"equation": "N–H* + MoCl₅ → N–MoCl₄* + HCl", "sort": "exchange of its Cl with the face's N–H", "lengths_at_its_top_Å": {"N–H, parting": 3.25, "Mo–Cl, parting": 3.53, "Mo–N, forming": 1.92}, "vibrations": "calculated", "log10_prefactor_per_second_at_400_C": 12.4, "notes_on_the_results": {"doubts": ["At its path's end the HCl has given its proton to another atom, so its desorption energy includes its forming again."]}}, "other_reactions": [{"equation": "MoCl₅ → MoCl₅*, with new covalent bonds", "notes_on_the_results": {"doubts": ["At 400 °C its product mostly falls back."]}}], "notes_on_the_results": {"doubts": ["One of the face's protons moved to, or well towards, another atom under the bound molecule. The binding includes that, and no barrier to it was searched for."]}}}, "inhibitor_on_the_clean_surfaces": {"W(110)": {"cell": "1.13 nm², 64 atoms before the gas, 3×3 k-points and 510 eV", "whole_molecule": {"held_by": "5 bonds between its C and the face's W and 1 bond between its H and the face's W", "shortest_distances_Å": {"its C to the face's W": 2.17, "its H to the face's W": 2.0}, "its_most_stretched_bond": "C–C, by 14%", "bader_charge_of_the_bound_molecule_e": -0.92, "binding_energy_eV": {"r²SCAN+rVV10": -2.5, "rev-vdW-DF2": -2.09, "optB88-vdW": -1.96, "spread": "0.54 eV (22%)"}, "vibrations": "calculated", "desorption": {"log10_prefactor_per_second_at_400_C": 18.9, "log10_rate_constant_per_second": {"r²SCAN+rVV10": [-5.4, 0.0, 3.4], "rev-vdW-DF2": [3.1, 6.0], "optB88-vdW": [-0.2, 4.1, 6.8]}}}, "fastest_reaction_by_r²SCAN+rVV10_at_400_C": {"equation": "BuCHCH₂ → C₆H₁₁* + H*, by C–H scission", "doubts": ["Some of these results are doubtful; see the notes after them."], "sort": "scission of one of its C–H bonds", "lengths_at_its_top_Å": {"C–H, parting": 1.55}, "bader_charge_of_the_gas's_atoms_at_its_end_e": -1.48, "reaction_energy_eV": {"r²SCAN+rVV10": -2.88, "rev-vdW-DF2": -2.4, "optB88-vdW": -2.2, "spread": "0.68 eV (24%)"}, "vibrations": "calculated", "log10_prefactor_per_second_at_400_C": 13.2, "notes_on_the_results": {"doubts": ["By r²SCAN+rVV10 at 400 °C its H could return within a second, so its rate holds only if that H is carried off."]}}}, "Si₃N₄": {"cell": "1.16 nm², 105 atoms before the gas, 1×1 k-points and 510 eV", "whole_molecule": {"held_by": "no bond or hydrogen bond, going by distances", "shortest_distances_Å": {"its H to the face's N": 2.58}, "bader_charge_of_the_bound_molecule_e": -0.01, "binding_energy_eV": {"r²SCAN+rVV10": -0.65, "rev-vdW-DF2": -0.61, "optB88-vdW": -0.8, "HSE06-D3(BJ)": -0.79, "ωB97M-V": -0.72, "spread": "0.19 eV (29%)"}, "vibrations": "calculated", "desorption": {"log10_prefactor_per_second_at_400_C": 16.5, "log10_rate_constant_per_second": {"r²SCAN+rVV10": [11.6, 12.7, "at once"], "rev-vdW-DF2": [12.0, 13.0, "at once"], "optB88-vdW": [10.1, 11.5, 12.4], "HSE06-D3(BJ)": [10.2, 11.7, 12.5], "ωB97M-V": [10.9, 12.2, 12.9], "spread": [null]}}}, "fastest_reaction_by_r²SCAN+rVV10_at_400_C": {"equation": "N–H* + BuCHCH₂ → N–(BuCHCH₂·H)*", "sort": "addition of the face's N–H across its C=C bond", "lengths_at_its_top_Å": {"N–H, parting": 1.28, "H–C, forming": 1.43, "C–N, forming": 1.91}, "bader_charge_of_the_gas's_atoms_at_its_end_e": 0.41, "reaction_energy_eV": {"r²SCAN+rVV10": -1.08, "rev-vdW-DF2": -0.96, "optB88-vdW": -1.1, "HSE06-D3(BJ)": -1.18, "ωB97M-V": -1.12, "spread": "0.22 eV (20%)"}, "vibrations": "calculated", "log10_prefactor_per_second_at_400_C": 10.4}}}, "inhibitor_layers": {"W(110)": {"form": "a layer of C₆H₁₁ from BuCHCH₂, held by C–W bonds (BuCHCH₂ → C₆H₁₁* + ½ H₂)", "molecules_in_the_cell": 5, "molecules_per_nm2": 3.4, "height_Å": 6.2, "bonds_to_the_face": {"C–W": {"for_each_molecule": 5.0, "mean_Å": 2.35}}, "share_of_the_face_hidden_from_above": 0.97, "widest_opening_from_above_Å": 0.7, "widest_opening_with_one_missing_Å": 3.0, "energy_of_adding_the_first_eV": {"r²SCAN+rVV10": -2.25, "optB88-vdW": -1.7}}, "Si₃N₄": {"no_layer": "No layer was built, since by r²SCAN+rVV10 the whole molecule leaves within a second even at 100 °C, and no reaction that was found would leave a lasting product within an hour at 1 kPa and up to 400 °C."}}, "precursor_on_a_full_layer": {"W(110)": {"doubts": ["Some of these results are doubtful; see the notes after them."], "not_searched": ["No further reaction was searched, since in the learned potential the precursor reacts freely with the face itself."], "whole_molecule": {"held_by": "the charge that it has traded with the surface, with no bond or hydrogen bond, going by distances", "shortest_distances_Å": {"its Cl to an inhibitor's H": 2.48}, "height_of_its_Mo_above_the_undisturbed_layer's_highest_heavy_atom_Å": 0.1, "bader_charge_of_the_bound_molecule_e": -0.87, "binding_energy_eV": {"r²SCAN+rVV10": -2.31, "rev-vdW-DF2": -1.87, "optB88-vdW": -2.13, "spread": "0.44 eV (19%)"}, "vibrations": "estimated", "desorption": {"log10_prefactor_per_second_at_400_C": 16.8, "log10_rate_constant_per_second": {"r²SCAN+rVV10": [-4.0, 0.7, 3.6], "rev-vdW-DF2": [0.2, 4.0, 6.3], "optB88-vdW": [-2.3, 2.0, 4.7], "spread": [4.2, 2.7]}}}, "other_reactions": [{"doubts": ["Some of these results are doubtful; see the notes after them."], "r²SCAN+rVV10": {"reaction_energy_eV": -3.81}, "notes_on_the_results": {"doubts": ["Its top is a constrained structure, and no saddle.", "At 400 °C its product mostly returns to that minimum, so that wait rests on the assumed further step, and would be shorter if that is quicker.", "Its top is a structure with the whole precursor held where its way in between the inhibitors was hardest in the learned potential. That top, and so the barrier, are those of getting in between the inhibitors, and not of the change in bonds.", "The search moved inhibitors by up to 3.1 Å across the face, and the energies include that. No barrier to those moves was calculated, so the layer may block more than this shows.", "Other bonds changed too, or an inhibitor was pushed up, and the energies include that."]}}], "notes_on_the_results": {"doubts": ["The whole precursor binds more strongly once it has entered between the inhibitors, which is listed as a reaction.", "The bound precursor is partly or wholly an ion, with no bond to the face or the layer. Such ions repel, so this binding holds only for about one to a cell, and doesn't show that they would fill the sites. No hybrid checked that transfer of charge, which semilocal functionals tend to overstate."]}}}, "precursor_on_a_layer_with_one_molecule_missing": {"W(110)": {"not_searched": ["No further reaction was searched, since in the learned potential the precursor reacts freely with the face itself."], "whole_molecule": {"held_by": "bonding of its Mo to the face's W and bonding of its Cl to the face's W", "shortest_distances_Å": {"its Cl to the face's W": 2.48, "its Mo to the face's W": 2.81}, "height_of_its_Mo_above_the_undisturbed_layer's_highest_heavy_atom_Å": -3.0, "bader_charge_of_the_bound_molecule_e": -1.83, "binding_energy_eV": {"r²SCAN+rVV10": -2.72, "rev-vdW-DF2": -2.39, "optB88-vdW": -2.44, "spread": "0.33 eV (12%)"}, "vibrations": "estimated", "desorption": {"log10_prefactor_per_second_at_400_C": 18.7, "log10_rate_constant_per_second": {"r²SCAN+rVV10": [-6.8, -1.1, 2.5], "rev-vdW-DF2": [-3.6, 4.5], "optB88-vdW": [-4.0, 1.0, 4.2]}}}, "fastest_reaction_by_r²SCAN+rVV10_at_400_C": {"equation": "MoCl₅ → MoCl₄* + Cl*", "doubts": ["Some of these results are doubtful; see the notes after them."], "sort": "scission of its Mo–Cl bond", "lengths_at_its_top_Å": {"Mo–Cl, parting": 3.58}, "reaction_energy_eV": {"r²SCAN+rVV10": -2.76, "rev-vdW-DF2": -2.42, "optB88-vdW": -2.54, "spread": "0.34 eV (12%)"}, "vibrations": "from the clean face and estimated", "log10_prefactor_per_second_at_400_C": 13.2, "notes_on_the_results": {"doubts": ["By r²SCAN+rVV10 at 400 °C its product mostly falls back, so its rate rests on the assumed further step, and would be higher if that is quicker, as when its parts move apart on the metal or one of them desorbs.", "Its saddle wasn't followed down to the reactants and the products.", "The search moved inhibitors by up to 2.0 Å across the face, and the energies include that. No barrier to those moves was calculated, so the layer may block more than this shows."]}}}}, "comparison": {"about": "These are calculated steps on ideal slabs, and no forecast of whether or where a film grows, even where the methods agree. A rule that we built on such steps called 22 of 50 published cases of selective deposition rightly (44%), where always saying “no selectivity” gets 25. What follows comes from the same states as the rates above. The precursor's uptake is how often an empty site gains it for at least a second. Where the bound molecule stays that long, every collision is assumed to count, less any that a calculated saddle before that state turns back. Otherwise it's the collisions times the chance of its likeliest reaction that leaves its central atom there. It has a range where a product can fall back or carry that atom off, or where the whole molecule, if it ignored its neighbours, would fill most sites but leaves within a second, as the further step that uses that state up takes a second or no time. Where r²SCAN+rVV10 has a by-product leave within that second, its calculated exit is the further step, and gives no range. By our own criterion the inhibitor stays where a lone molecule takes the layer's form within 100 s at 100 Pa, and then can't return to the gas within a second. A form that loses an H to a metal, or an acidic one to a bare metallic nitride's N or a metal's adsorbed O (whose hop to the metal is assumed), stays instead unless it's over 0.2 eV uphill in free energy, with that H adsorbed or gone as H₂ at 0.1 Pa, and always where we lack the H's energy. The layer is then taken to be complete, unless heat removes one of its molecules, or takes one over the top of a scission on a metal (other than a β hydrogen's), within a second, which may only thin it, and the precursor then has no rate. Nor has it where a form that wouldn't last crosses such a top, or loses one of two fragments other than H, sooner than it returns to the gas. Otherwise, where no form stays the surface is taken to be clean, though a few molecules may still break there, and where only another form does, whose layer wasn't calculated, the precursor has no rate. A layer is full by our own cut-off on what a further molecule gains, and a missing molecule's site is as it was before the inhibitor came. Further bonds, cross-links and reactions of a molecule's leftover ligands are left out, and only a few sorts of loss were searched. A form that has given off a by-product is assumed not to return, though on a hydroxylated oxide it might, by taking a neighbouring OH's proton.", "the_inhibitor's_fate": {"W(110)": {"note": "These leave out its decomposition, which has no calculated rate.", "r²SCAN+rVV10": ["stays unless it decomposes", "stays but may not fill its layer", "stays but may not fill its layer"], "rev-vdW-DF2": ["stays but may not fill its layer", "stays but may not fill its layer", "stays but may not fill its layer"], "optB88-vdW": ["stays unless it decomposes", "stays but may not fill its layer", "stays but may not fill its layer"]}, "Si₃N₄": {"r²SCAN+rVV10": ["reacts too slowly to stay", "reacts too slowly to stay", "reacts too slowly to stay"], "rev-vdW-DF2": ["reacts too slowly to stay", "reacts too slowly to stay", "reacts too slowly to stay"], "optB88-vdW": ["reacts too slowly to stay", "reacts too slowly to stay", "reacts too slowly to stay"], "HSE06-D3(BJ)": ["reacts too slowly to stay", "reacts too slowly to stay", "reacts too slowly to stay"], "ωB97M-V": ["reacts too slowly to stay", "reacts too slowly to stay", "reacts too slowly to stay"]}}, "log10_of_the_precursor's_uptake_on_W(110)_over_that_on_Si₃N₄": {"without the inhibitor": {"r²SCAN+rVV10": [0.0, 0.1, 0.5], "rev-vdW-DF2": [0.0, 0.5, "0.4 to 1.4"], "optB88-vdW": [0.0, 0.0]}}, "at_400_C": {"the inhibitor": "By r²SCAN+rVV10, on W(110) the inhibitor stays but may not fill its layer, and on Si₃N₄ it reacts too slowly to stay. On W(110) the full layer's free energy is about 0.4 eV a cell above that of 4 of its 5 molecules, with its by-product at 0.1 Pa, so it may not fill. On W(110) no rate is given for the layer's loss by heat or H₂.", "without the inhibitor": "By r²SCAN+rVV10, on W(110) the precursor binds by 6.8 eV and stays, and is assumed to be taken up at every collision, which is an upper limit, as any barrier on its way in is left out. On Si₃N₄ the precursor is taken up by reacting (N–H* + MoCl₅ → N–MoCl₄* + HCl), at about 10^4 s⁻¹. On Si₃N₄ that uptake is an empty site's, but most sites hold the whole molecule, and so react at about 10^2 s⁻¹. Its calculated uptake is within tenfold on the two by all 3 methods. It's over 1 s⁻¹ on both by all 3 methods."}}, "run_times": {"about": "Measured hours of all the calculations that this pair draws on, most of which other records share. A card is a GPU.", "programs": ["dft", "dft", "PET-MAD-S 1.6.0", "simple-dftd3 1.7"], "r²SCAN+rVV10": {"core_hours": 868.95}, "rev-vdW-DF2": {"core_hours": 91.64}, "optB88-vdW": {"core_hours": 91.11}, "HSE06-D3(BJ)": {"core_hours": 4.35, "card_hours": 0.06}, "ωB97M-V": {"core_hours": 12.48, "card_hours": 0.01}, "searches, and other runs": {"core_hours": 276.29, "card_hours": 0.16}}}